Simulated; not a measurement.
{"formula": "Zn2Si2SbAs3", "space_group": "C2", "property": "point defect", "of": {"defect": "Fe on Zn's site"}, "method": {"name": "r²SCAN supercell at one k-point, searched from several starting structures in PBEsol, corrected for its size, and set against HSE06's band edges", "program": "VASP 6.6.1, with our DFT code for the band edges and the permittivity, and pydefect 0.10.1 for the correction", "known_error": "Twenty-nine levels of Ti to Cu, nearly all in tetrahedral semiconductors, were 0.2 eV from measured ones on average, but both in gaps of over 3.5 eV were 0.8 too high; formation energies were 0.5 eV off for Schottky and Frenkel pairs, nearly all in halides, and a like calculation of neutral oxygen vacancies was 0.8 eV off."}, "notes": ["Charges from +2 to −4 were calculated, in a supercell of 48 atoms whose images lie 10.6 Å apart. There, at one mean-value k-point, away from Γ, VASP relaxed 38 defect structures with PBEsol, and then, with r²SCAN, the best at each charge that the defect held. A relaxation stops, often at its first step in the second functional, once it is predicted to gain under 4 meV more in the first or 8 meV in the second, and that gain is counted. One that runs out of steps may have up to 50 meV left. The size correction (after Kumagai and Oba) uses a static permittivity of 13.1 to 13.9 by axis.", "Where Fe has a partly filled d or f shell, its levels are less sure, since r²SCAN misplaces such a shell."], "caution": "Some of these results are doubtful; see the notes after them.", "structure": {"cell": {"a": 12.498, "b": 5.71, "c": 5.738, "beta": 116.67}, "sites": [["Zn", "4c", 0.1306, 0, 0.8673], ["Si", "4c", 0.1291, 0.5255, 0.3906], ["Sb", "2a", 0, 0.2702, 0], ["As", "2b", 0, 0.755, 0.5], ["As", "4c", 0.2499, 0.2658, 0.7359]], "relaxed_in": "r²SCAN", "starting_structure": "a calculated one, made by putting other elements into a structure from the Materials Project or the Crystallography Open Database and relaxing it with the learned potential PET-OMat"}, "values": {"host_band_gap_eV": 1.38, "stable_charges": [1, 0, -1], "transition_levels": [{"charges": "+1/0", "above_valence_band_eV": 0.08, "below_conduction_band_eV": 1.3}, {"charges": "0/-1", "above_valence_band_eV": 0.94, "below_conduction_band_eV": 0.44}], "formation_energy_with_fermi_level_at_valence_band_top_eV": {"+2": 2.49, "+1": 1.64, "0": 1.71, "-1": 2.65, "-2": 4.68}, "formation_energy_with_fermi_level_in_mid_gap_eV": 1.71, "growth_for_these_energies": {"favours_the_defect": "most", "chemical_potentials_from_elements_at_0_K_eV": {"Fe": -0.85, "Zn": -0.29}, "in_equilibrium_with": ["the phases into which the crystal would decompose, in its place", "elemental Sb", "elemental Si", "solid ZnSb₂ (structure by analogy)", "solid FeSi₂ from the Materials Project"]}, "unpaired_electrons": {"+1": 5, "0": 4, "-1": 3}, "capture_of_a_carrier": {"charge_before": -1, "captures": "hole", "zero_phonon_line_eV": 0.94, "relaxation_energy_eV": 0.09, "mean_phonon_energy_meV": null, "huang_rhys_factor": null, "classical_barrier_to_nonradiative_capture_eV": null, "emission_peak_if_radiative_eV": 0.85, "emission_width_at_300_K_eV": 0.16}}, "ground_state": {"method": "r²SCAN", "program": "our DFT code", "energy_above_hull_meV_per_atom": 32, "magnetic_order": "none"}, "notes_on_the_results": {"notes": ["Aligned by the mean electrostatic potential, HSE06's valence-band top lies 0.21 eV below r²SCAN's, and its conduction-band bottom 0.15 eV above r²SCAN's, whose gap is 1.02 eV with the supercell's settings. These values leave out spin–orbit coupling, which narrows the ground state's gap by 0.09 eV. Unless it is said below, a deep level stays put while those edges move, so its depth changes by that edge's shift.", "At a charge of 0, with four unpaired electrons and 92% of the atoms' spin on one Fe, it has 3 As at 2.41 to 2.45 Å and 1 Sb at 2.59 Å, where Zn had 3 As at 2.44 to 2.48 Å and 1 Sb at 2.60 Å. At a charge of −1, with three unpaired electrons and 95% of the atoms' spin on one Fe, it has 3 As at 2.37 to 2.40 Å and 1 Sb at 2.54 Å, where Zn had 3 As at 2.44 to 2.48 Å and 1 Sb at 2.60 Å. At a charge of +1, with five unpaired electrons and 84% of the atoms' spin on one Fe, it has 3 As at 2.43 to 2.45 Å and 1 Sb at 2.62 Å, where Zn had 3 As at 2.44 to 2.48 Å and 1 Sb at 2.60 Å.", "These energies put the crystal 32 meV per atom above its competing phases of other formulas, so it is taken as level with them, which narrows the chemical potentials' range or fixes them.", "At a charge of −1 the defect can capture a hole from the valence-band top, which frees 0.94 eV. The atoms then move, by 1.4 amu^½ Å in mass-weighted distance, and give 0.09 eV to phonons, so the emission peaks at 0.85 eV. They relax too little within the cell for the phonons' energy to be told from noise, but by a classical estimate the band is 0.16 eV wide at half its height at 300 K. As it came, that energy is 23 meV, for a Huang–Rhys factor of 4.1, which is only for information. The two states' parabolas cross 1.9 eV up, which is the classical barrier to capture without light. Any error in HSE06's gap passes into these energies. This isn't the light of a transition within Fe's own d or f shells, which wasn't calculated. With so little relaxation the barrier can't be told from noise either. In our tests in GaN, this method's emission peaks were 0.15 to 0.9 eV too low.", "With the Fermi level at the valence-band top, the formation energy is 6.64 eV at a charge of −3 and 8.87 eV at −4. By these runs those charges are never stable, and in a larger cell the defect may not keep them.", "At a charge of +2, where it isn't stable, the last carriers may be the band's own, which only so small a cell holds near the defect. The level (+1/0) lies inside r²SCAN's own valence band, and would leave the gap if it moved with that edge to HSE06's. The level (+1/0) lies so near the valence-band top that the charge +1 may not be stable. An electron that might trap itself beside it wasn't sought. Only the nearest neighbours are listed, so longer bonds may be left out.", "The remaining notes are on the crystal's structure and ground state.", "Without spin–orbit coupling, a narrow gap in r²SCAN of a compound of Sb, Te, Hg or Tl can be too wide as well as too narrow."]}, "run_times": {"this_property": ["Our DFT code, r²SCAN single point (8 atoms, 48 k-points): 6 s on 4 vCPUs (AMD EPYC 9R45).", "Our DFT code, HSE06 single point with band energies (8 atoms, 75 k-points, bands at 2 k-points): 1.7 min on 16 vCPUs (AMD EPYC).", "Our DFT code, r²SCAN single point with band energies (8 atoms, 5×5×5 k-mesh, bands at 4 k-points): 13 s on 4 vCPUs (Intel Xeon 6975P-C).", "Our DFT code, r²SCAN DFPT Γ-point phonons, permittivity and Born charges with their ground state (8 atoms, 128 k-points, 432-point k-mesh for the density and further k-points of its own for the field's response): 4.8 min on 16 vCPUs (AMD EPYC).", "pydefect, finite-size charge corrections, 44 runs: 2 to 4 s each on 4 vCPUs (AMD EPYC), summing to 2.1 min.", "Its runs, timed or not, include those on the perfect crystal, and any on an element, but not those behind its hull of competing phases."]}}